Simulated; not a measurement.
{"formula": "LiAgZrSe3", "space_group": "P2_1/m", "property": "relaxed structure and formation energy", "method": {"name": "r²SCAN", "program": "dft", "known_error": "On compounds other than oxides and halides in our tests, it missed measured formation enthalpies by 0.06 eV per atom and volumes by 1.6% on average. Its competing phases and elements may have used any of our builds. Put on one zero, their energies agreed within 0.13 meV per atom in nine of ten, but about one magnetic run in fifty ended in another state."}, "notes": ["A learned potential took the relaxation's first steps, and DFT finished it. No distortion of lower symmetry was looked for, except any that an order of spins or orbitals brings, so the crystal may be unstable against one.", "The hull is built from a list of measured and predicted phases of these elements, in the same method. Most of those were relaxed by a learned potential and then loosely by DFT, which in a few left the potential's cell as it was.", "In our tests the cohesive energies of 22 transition metals missed by 0.4 eV per atom on average, and a compound carries its elements' errors in proportion.", "A label such as Se1 counts that element's sites, in the structure's order.", "The formation energy is relative to bcc Li, fcc Ag, ω-Zr (lower in r²SCAN than its usual form) and trigonal Se.", "Our list of phases has no other structure of this formula, so none was compared.", "r²SCAN puts Cu's and Ag's filled d levels too high, so such a compound's gap is typically 0.6 to 1.1 eV too narrow, and can close."], "values": {"formation_energy_eV_per_atom": -1.148, "energy_above_hull_meV_per_atom": 49, "cohesive_energy_eV_per_atom": 4.1, "band_gap_eV": 1.12, "gap_is_direct": false, "least_direct_gap_eV": 1.16, "density_g_per_cm3": 5.32, "volume_Å3_per_atom": 23.06, "magnetic_order": "none", "dimensions_of_bonding": 3, "is_polar": false, "nearest_neighbours_Å": {"Ag–Se": 2.54, "Zr–Se": 2.64, "Li–Se": 2.71}, "neighbours": {"Li": "5 Se (2 at 2.71, 2 at 2.83 and 1 at 2.85 Å) [LiSe₅ square pyramid]", "Ag": "4 Se (1 at 2.54, 2 at 2.75 and 1 at 2.79 Å), 2 Ag at 2.78 Å and 2 Zr at 3.26 Å [AgSe₄ tetrahedron, uneven bonds, angles 89 to 120°]", "Zr": "6 Se at 2.64 to 2.81 Å and 2 Ag at 3.26 Å [ZrSe₆ octahedron, angles 84 to 104°]", "Se1": "1 Ag at 2.54 Å and 2 Zr at 2.64 Å", "Se2": "3 Li (2 at 2.71 and 1 at 2.85 Å), 1 Zr at 2.72 Å and 3 Ag (2 at 2.75 and 1 at 2.79 Å)", "Se3": "3 Zr (2 at 2.78 and 1 at 2.81 Å) and 2 Li at 2.83 Å"}, "shortest_distances_of_other_pairs_Å": {"Li–Zr": 3.43, "Li–Ag": 3.61, "Li–Li": 3.68, "Zr–Zr": 3.87}, "lowest_mixture_of_other_formulas": [{"formula": "Li2ZrSe3", "space_group": "C2/m", "share_of_atoms": 0.5, "formation_energy_eV_per_atom": -1.541, "structure_is_by_analogy": true}, {"formula": "Ag2Se", "space_group": "P2_12_12_1", "share_of_atoms": 0.25, "formation_energy_eV_per_atom": -0.132, "structure_is_from": "the Materials Project"}, {"formula": "ZrSe2", "space_group": "P-3m1", "share_of_atoms": 0.25, "formation_energy_eV_per_atom": -1.577, "structure_is_from": "the Materials Project"}], "energy_above_that_mixture_meV_per_atom": 49}, "structure": {"cell": {"a": 7.98, "b": 3.868, "c": 9.162, "beta": 101.87}, "sites": [["Li", "2e", 0.1422, 0.25, 0.1457], ["Ag", "2e", 0.436, 0.25, 0.894], ["Zr", "2e", 0.8172, 0.25, 0.3395], ["Se", "2e", 0.3903, 0.25, 0.6113], ["Se", "2e", 0.7808, 0.25, 0.0373], ["Se", "2e", 0.9313, 0.25, 0.6512]], "relaxed_in": "r²SCAN", "before_relaxation": {"source": "a calculated one from the Open Quantum Materials Database", "space_group": "P2_1/m", "cell": {"a": 7.902, "b": 3.855, "c": 9.249, "beta": 101.86}, "sites": [["Li", "2e", 0.1458, 0.25, 0.151], ["Ag", "2e", 0.4333, 0.25, 0.8912], ["Zr", "2e", 0.8167, 0.25, 0.3368], ["Se", "2e", 0.3956, 0.25, 0.6107], ["Se", "2e", 0.7852, 0.25, 0.0359], ["Se", "2e", 0.926, 0.25, 0.6491]]}}, "notes_on_the_results": {"notes": ["Through its 5 Se, Li shares a face with 1 Zr, edges with 4 Li and 1 Ag, and corners with 7 Ag and 6 Zr. Through its 4 Se, Ag shares edges with 1 Li, 2 Ag and 2 Zr, and corners with 7 Li, 2 Ag (Ag–Se–Ag 89°) and 1 Zr. Through its 6 Se, Zr shares a face with 1 Li, edges with 2 Ag and 4 Zr, and corners with 6 Li and 1 Ag.", "No moments survive from a start with parallel spins.", "The band gap is indirect, from Γ to the zone-boundary point k = (0, 0, 0.5). The least direct gap lies at Γ. Here k is in the reciprocal axes of the conventional cell."]}, "run_times": {"relaxation_and_ground_state": ["The learned potential PET-MAD, first guess at the structure, which DFT may not use (12 atoms): 14 s on 4 vCPUs (AMD EPYC).", "r²SCAN single point, 2 runs (12 atoms): 23 s (36 k-points, spin-polarised) and 37 s (150 k-points) on 4 vCPUs (Intel Xeon).", "r²SCAN relaxation (12 atoms, 36 k-points, 7 steps): 29 s on 4 vCPUs (Intel Xeon).", "r²SCAN single point with band energies (12 atoms, 36 k-points, bands at 101 k-points): 14 s on 16 vCPUs (Intel Xeon).", "r²SCAN single point with band energies, 2 runs (12 atoms, 36 k-points): 15 s (bands at 10 k-points) and 17 s (bands at 21 k-points) on 4 vCPUs (Intel Xeon).", "Together these used 13 vCPU-minutes."]}}